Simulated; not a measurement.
{"what": "the Si 2p and O 1s XPS lines at a defect", "defect": "Si in place of Al", "place": "3.1 Å from the electrode's outer plane at interface 1, in the amorphous Al₂O₃", "stack": "amorphous Al₂O₃ between W(110) electrodes with 6.2 more O per nm²", "series": ["XPS lines: Impurities in place of the oxide's cation at interface 1, in a stack of amorphous Al₂O₃ between W(110) electrodes with 6.2 more O per nm², by the element", "XPS lines: Si in place of the oxide's cation at the interface, for amorphous Al₂O₃ between electrodes, by the electrode"], "model": "The clean cell has 259 atoms and an area of 114 Å², with sides of 10.4 and 11.0 Å. It repeats the electrode and the oxide with no vacuum, so it's a shorted capacitor with two interfaces, whose outer planes of metal are 19.1 Å apart. The electrode is 5 atomic planes of bcc W(110). It has r²SCAN's lattice. The oxide has 7 O atoms beyond its formula for each interface. So thin a glass lies partly in layers along the electrodes. The learned potential PET-MAD melted the oxide and cooled it over 19 ps to its bulk's density, with springs that kept the electrode whole and the layers from mixing. r²SCAN took the lowest of 3 such stacks, tried 14 local disturbances on it (none of the last round lowered it by over 0.06 eV), and relaxed its atoms and period. It is one model, and a real interface has many structures. A barrier comes from a straight line through the oxide's inner potentials, extended towards the metal, though in a glass they can bend. ", "method": "XPS binding energies by ΔSCF in VASP 6.6.1, with plane waves to 420 eV and PAW potentials, in the meta-GGA r²SCAN, the meta-GGA LAK and the GGA PBEsol, each self-consistent. A binding energy is the total energy with one core electron taken from one atom, less the ground state's, with the atoms held. The valence electrons relax about the hole. The hole is spherical and has no spin, and the other core electrons are frozen, so there are no multiplets, spin–orbit splittings, satellites or widths. The structures were relaxed beforehand in our DFT code's r²SCAN. The runs have the one k-point (¼, ¼, 0), 0.2 eV of Gaussian smearing and no spin. The electron goes to the Fermi level, so the cell stays neutral. The hole's periodic images are removed by this study's own model of a Gaussian charge between grounded plates, with the oxide's calculated optical permittivity. The metal's electrons screen the hole, partly on its own atom, whose gain is counted in the bands within about 1 eV of the Fermi level. Holes are made only in the metal and within about 5.5 Å of it, since in so small a cell a further one and its images can pull the oxide's conduction band down to the Fermi level. The defect has the lowest form that a search found near its site, from starts that were built by rule or proposed by learned potentials. It's named as it was built, and its bonds show what it became. Only a few of the added and near atoms have a hole. Most near ones were picked for a bond to an added atom or for the largest change of their potential in our DFT code, so they aren't typical. The Fermi level sets its charge. Its own images are removed by that model too, with the static permittivity and a charge that is fitted to the far atoms' levels. The PAW files are Al_GW, O, Si_GW and W_sv_GW. Where mixing didn't settle, a run went on by direct minimisation, and any error from FEXCP is that first try's.", "known_errors": "Against measurements, this study's HSE06 values (r²SCAN's at metals) were off on average by 0.32 eV (28.4%) in 55 shifts of atoms at interfaces or defects (with the right sign in 50 of the 51 of 0.3 eV or more), 0.33 eV (12.1%) in 16 shifts between layers (with the right sign in 16 of the 16 of 0.3 eV or more) and 0.42 eV (42% of a typical shift of 1 eV) in 38 lines counted from another element's or from a metal's Fermi level. Our marks are 25% with nine right signs in ten for each of the first two groups, and 0.5 eV for the third. By those, the first misses. Without GeO₂'s values, whose miss led us to change Ge's PAW file, the first group was 0.29 eV (26.6%) off, and the first misses. 49 more measured values have no calculated one. A measured peak's assignment to a bonding is itself often inferred, and some were measured on another shell, as Ga's and Ge's 3d. Of the shifts in the first two groups, Si's 36 were 0.20 eV (10.8%) off; O's 12 were 0.50 eV (32.1%) off. As a test of the frozen core, HSE06's shifts between gas molecules were set against all-electron ΔSCF in PySCF: Si 2p was, on average over 5 shifts, 0.26 eV (12%) too large; O 1s was, on average over 15 shifts, 0.02 eV (1%) off. The oxide's binding energies include this model's interface dipole, and are probably too high: against 18 measurements, such stacks' barriers for electrons in our DFT code's HSE06 were 0.8 eV off on average (25%) with oxidised interfaces and 1.3 eV (42%) with stoichiometric ones, mostly too low. In r²SCAN, in two stacks on Ru, a 4 × 4 mesh of k-points lowered the metal's line by 0.12 to 0.13 eV, which can be most of a metal atom's shift, and six of the oxide's by up to 0.06 eV (6% of a shift of 1 eV). In four stacks, twice the area moved eight of the oxide's lines by −0.07 to +0.12 eV. It raised most those whose hole draws part of an electron into the oxide, as happens where the barrier is low. ", "notes": ["With the defect, 4 bonds beyond the defect's own atoms have formed or broken, so the changes include a rearrangement of the stack."], "conventions": "A shift is positive where the binding energy is higher, and counts from a layer's mean line in the clean stack: O 1s from that of the amorphous Al₂O₃. A mean line is that of the layer's regular inner atoms, with their mean initial state and the mean screening of up to three of them. In the oxide they are those 3 to 5.5 Å from the metal, which screens them more than it would a thick film, and so unevenly that this zero is uncertain by a few tenths of an eV. A shift's initial-state part is that of the core's Kohn–Sham level in the ground state, and its final-state part is the rest, which comes from how the hole is screened. Each binding energy is calculated as a difference from the same line in a gas, and put on an absolute scale by the measured Si 2p at 107.3 eV in SiH₄ (as given in Ozaki, arXiv:1607.05544, 2016) and O 1s at 539.9 eV in H₂O (as given in Huang, J. Chem. Theory Comput., 20, 7990, 2024). A shift uses no measured value. Bader charges are our DFT code's, in r²SCAN, without the hole. Atoms keep their numbers in the clean stack. A depth counts from the plane that divides two layers, which an interface's own atoms can lie on either side of. Added atoms follow the last. A change is an atom's binding energy with the defect, less its own in the clean stack. Places in Å count from the defect's centre, with z across the layers.", "mean_lines_of_the_clean_stack": [{"line": "O 1s", "layer": "amorphous Al₂O₃", "inner_atoms": 35, "of_which_a_hole_counts_in_the_mean": 3, "shift_eV": "the zero", "O 1s binding energy from the Fermi level, eV": {"r²SCAN": 532.08, "LAK": 532.12, "PBEsol": 532.11}, "standard_deviation_of_their_initial_state_shifts_in_PBEsol_eV": 0.33, "part of the line that is screening by the other layers, in the continuum model, eV": -0.52}], "the_same_atoms_in_the_clean_stack": [{"atom": "O149", "place": "3.6 Å into the amorphous Al₂O₃ from the electrode's outer plane at interface 1", "bonds_angstrom": {"Al201": 1.714, "Al96": 1.813, "Al102": 1.874}, "bond_angles_degrees": [104, 118, 134], "bader_charge": -1.72, "O 1s shift, eV": {"r²SCAN": -0.14, "LAK": -0.14, "PBEsol": -0.12}, "parts_of_PBEsol's_shift_eV": {"initial_state": -0.2, "final_state": 0.08}, "O 1s binding energy from the Fermi level, eV": {"r²SCAN": 531.94, "LAK": 531.98, "PBEsol": 531.99}, "its_gain_of_electrons_with_the_hole_in_r²SCAN": 0.0}, {"atom": "O184", "place": "3.3 Å into the amorphous Al₂O₃ from the electrode's outer plane at interface 1", "bonds_angstrom": {"Al201": 1.782, "Al219": 1.929, "Al167": 1.935, "Al190": 1.95}, "bader_charge": -1.75, "O 1s shift, eV": {"r²SCAN": 0.37, "LAK": 0.33, "PBEsol": 0.38}, "parts_of_PBEsol's_shift_eV": {"initial_state": 0.62, "final_state": -0.24}, "O 1s binding energy from the Fermi level, eV": {"r²SCAN": 532.45, "LAK": 532.45, "PBEsol": 532.49}, "its_gain_of_electrons_with_the_hole_in_r²SCAN": 0.0}], "with_the_defect": [{"place": "3.1 Å into the amorphous Al₂O₃ from the electrode's outer plane at interface 1", "new_bonds_angstrom": {"O86–Si260": 1.6, "O101–Al165": 1.89, "O149–Si260": 1.61, "O184–Si260": 1.66, "O228–Si260": 1.6}, "broken_bonds_angstrom": {"W77–O86": 3.18, "W78–O101": 2.79, "Al165–O228": 2.7}, "atoms_with_a_hole": [{"atom": "Si260", "which": "added", "place": "3.1 Å into the amorphous Al₂O₃ from the electrode's outer plane at interface 1", "bonds_angstrom": {"O86": 1.596, "O228": 1.604, "O149": 1.607, "O184": 1.661}, "bader_charge": 3.33, "Si 2p binding energy from the Fermi level, eV": {"r²SCAN": 103.46, "LAK": 103.64, "PBEsol": 103.24}, "its_gain_of_electrons_with_the_hole_in_r²SCAN": 0.02}, {"atom": "O149", "which": "bonded to the added Si", "place": "3.8 Å into the amorphous Al₂O₃ from the electrode's outer plane at interface 1", "bonds_angstrom": {"Si260": 1.607, "Al96": 1.835, "Al102": 1.968}, "bond_angles_degrees": [103, 119, 139], "bader_charge": -1.72, "O 1s shift, eV": {"r²SCAN": 0.83, "LAK": 0.83, "PBEsol": 0.79}, "parts_of_PBEsol's_shift_eV": {"initial_state": 0.66, "final_state": 0.13}, "O 1s binding energy from the Fermi level, eV": {"r²SCAN": 532.9, "LAK": 532.95, "PBEsol": 532.9}, "its_gain_of_electrons_with_the_hole_in_r²SCAN": 0.0, "change_eV": {"r²SCAN": 0.96, "LAK": 0.97, "PBEsol": 0.91}, "parts_of_PBEsol's_change_eV": {"initial_state": 0.86, "final_state": 0.05}}, {"atom": "O184", "which": "bonded to the added Si", "place": "3.2 Å into the amorphous Al₂O₃ from the electrode's outer plane at interface 1", "bonds_angstrom": {"Si260": 1.661, "Al219": 1.955, "Al167": 2.011, "Al190": 2.048}, "bader_charge": -1.75, "O 1s shift, eV": {"r²SCAN": 1.1, "LAK": 1.08, "PBEsol": 1.06}, "parts_of_PBEsol's_shift_eV": {"initial_state": 1.34, "final_state": -0.28}, "O 1s binding energy from the Fermi level, eV": {"r²SCAN": 533.18, "LAK": 533.19, "PBEsol": 533.17}, "its_gain_of_electrons_with_the_hole_in_r²SCAN": 0.0, "change_eV": {"r²SCAN": 0.73, "LAK": 0.75, "PBEsol": 0.68}, "parts_of_PBEsol's_change_eV": {"initial_state": 0.72, "final_state": -0.04}}], "near_atoms_angstrom": {"Si260": [0.0, 0.0, 0.0], "O86": [-0.09, -0.55, -1.49], "O228": [-1.35, 0.02, 0.86], "O149": [1.12, -0.93, 0.68], "O184": [0.6, 1.55, 0.08], "Al96": [0.65, -1.95, 2.13], "Al167": [2.61, 1.47, 0.13], "Al93": [-2.49, 1.36, 1.18], "O248": [2.37, 1.14, -1.64], "O162": [-0.74, -2.79, 1.11], "O101": [-2.72, 0.37, -1.58], "Al219": [0.09, 3.01, -1.11], "Al102": [3.0, -1.42, 0.4], "O181": [2.68, -1.55, -1.39], "Al190": [0.72, 2.89, 1.62], "O194": [-1.05, 2.7, 1.78], "W67": [-1.46, -0.4, -3.06]}, "PBEsol's initial-state changes of the near atoms' lines, with no hole, eV": {"O86 1s": 0.02, "O228 1s": 0.45, "O149 1s": 0.86, "O184 1s": 0.72, "Al96 2p": 0.31, "Al167 2p": 0.39, "Al93 2p": 0.14, "O248 1s": 0.22, "O162 1s": 0.32, "O101 1s": -0.58, "Al219 2p": 0.11, "Al102 2p": 0.31, "O181 1s": 0.05, "Al190 2p": 0.24, "O194 1s": 0.12, "W67 4f": 0.11}}], "agreement_of_the_functionals_on_the_changes": {"margin": 0.1, "all methods": {"on_each_atom's_sign": {"agree": 2, "disagree": 0}, "on_each_pair's_order": {"agree": 1, "disagree": 0}}, "LAK against r²SCAN": {"on_each_atom's_sign": {"agree": 2, "disagree": 0}, "on_each_pair's_order": {"agree": 1, "disagree": 0}, "mean_difference": 0.015, "mean_absolute_difference_as_percent_of_the_mean_size": 1.8, "mean_absolute_difference_in_changes_between_atoms_as_percent_of_their_mean_size": 4.3}, "PBEsol against r²SCAN": {"on_each_atom's_sign": {"agree": 2, "disagree": 0}, "on_each_pair's_order": {"agree": 1, "disagree": 0}, "mean_difference": -0.05, "mean_absolute_difference_as_percent_of_the_mean_size": 5.9, "mean_absolute_difference_in_changes_between_atoms_as_percent_of_their_mean_size": 0.0}}, "median minutes for one hole on 32 CPUs, with each functional starting from the last one's orbitals": {"PBEsol": 12.5, "r²SCAN": 6.5, "LAK": 8.3}, "run_times": ["single points of the ground state in VASP, in PBEsol, then r²SCAN, then LAK, 2 runs (259 atoms): 1,175 to 1,921 s each on 32 vCPUs (AMD EPYC).", "single points with a core hole in VASP, in PBEsol, then r²SCAN, then LAK, 8 runs (259 atoms): 980 to 3,494 s each on 32 vCPUs (AMD EPYC, Intel Xeon)."]}